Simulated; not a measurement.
{"formula": "Sc3In3ZrSe8", "space_group": "R-3m", "property": "point defect", "of": {"defect": "interstitial H"}, "method": {"name": "r²SCAN+rVV10 supercell at one k-point, searched from several starting structures in PBEsol, corrected for its size, and set against HSE06's band edges", "program": "VASP 6.6.1, with our DFT code for the band edges and the permittivity, and pydefect 0.10.1 for the correction", "known_error": "Hydrogen's levels were 0.07 eV from measured ones on average in eight semiconductors; formation energies were 0.5 eV off for Schottky and Frenkel pairs, nearly all in halides, and a like calculation of neutral oxygen vacancies was 0.8 eV off; those tests had no host whose gap r²SCAN closes."}, "notes": ["H₂ is taken as no richer than at 1000 K and 1 bar, and all else is at 0 K."], "caution": "Some of these results are doubtful; see the notes after them.", "structure": {"cell": {"a": 7.719, "c": 22.773}, "sites": [["Sc", "9d", 0.5, 0, 0.5], ["In", "9e", 0.5, 0, 0], ["Zr", "3b", 0, 0, 0.5], ["Se", "6c", 0, 0, 0.2335], ["Se", "18h", 0.1662, 0.8338, 0.568]], "relaxed_in": "r²SCAN+rVV10", "starting_structure": "a calculated one from the Alexandria database"}, "values": {"host_band_gap_eV": 0.29, "stable_charges": [0, -1], "transition_levels": [{"charges": "0/-1", "above_valence_band_eV": 0.0, "below_conduction_band_eV": 0.29, "kind": "shallow acceptor"}], "formation_energy_with_fermi_level_at_valence_band_top_eV": {"0": 1.41, "-1": 1.41}, "formation_energy_with_fermi_level_in_mid_gap_eV": 1.27, "growth_for_these_energies": {"favours_the_defect": "most", "chemical_potentials_from_elements_at_0_K_eV": {"H": -0.71}, "in_equilibrium_with": ["H₂ gas at 1000 K and 1 bar"]}}, "ground_state": {"method": "r²SCAN+rVV10", "program": "our DFT code", "energy_above_hull_meV_per_atom": 26, "magnetic_order": "none"}, "notes_on_the_results": {"notes": ["Charges from +1 to −1 were calculated, in a supercell of 60 atoms whose images lie 11.7 Å apart. There, at one mean-value k-point, away from Γ, VASP relaxed twelve defect structures with PBEsol, and then, with r²SCAN+rVV10, the best at each charge that the defect held. A relaxation stops, often at its first step in the second functional, once it is predicted to gain under 4 meV more in the first or 8 meV in the second, and that gain is counted. One that runs out of steps may have up to 50 meV left. The size correction (after Kumagai and Oba) uses a static permittivity of 26 to 39 by axis, from our DFT code's perturbation theory with r²SCAN. That functional gives this crystal next to no gap, so the permittivity is a rough one, from a coarse k-mesh that avoids the points of high symmetry, and with the response to a field in HSE06.", "Aligned by the mean electrostatic potential, HSE06's valence-band top lies 0.07 eV below r²SCAN+rVV10's, and its conduction-band bottom 0.24 eV above r²SCAN+rVV10's, whose bands overlap by 0.02 eV with the supercell's settings. Since its bands meet or nearly do, r²SCAN+rVV10's edges needn't be the same states as HSE06's, so whatever rests on them is rough. Unless it is said below, a deep level stays put while those edges move, so its depth changes by that edge's shift.", "The level (0/−1) is shallow: no deeper state of its hole was found by a search that began in PBEsol, and a hydrogen-like model with a calculated band mass of 0.22 free-electron masses binds it by under 0.01 eV.", "At a charge of −1, it has 1 Zr at 1.95 Å and 2 Sc at 2.13 Å.", "With the Fermi level at the valence-band top, the formation energy is 2.29 eV at a charge of +1. By these runs that charge is never stable, and in a larger cell the defect may not keep it.", "Only its likeliest places were calculated, so a lower one may have been missed. With so narrow a gap in r²SCAN the bands are far from parabolic, so the band mass is rough, and so is a shallow level's depth. Only the nearest neighbours are listed, so longer bonds may be left out.", "The remaining notes are on the crystal's structure and ground state.", "The ground state's bands, in r²SCAN+rVV10, touch or overlap only slightly, and that functional can close a real gap."]}, "run_times": {"this_property": ["Our DFT code, r²SCAN single point, 2 runs (15 atoms): 10 s (25 k-points) and 17 s (100 k-points) on 4 vCPUs (AMD EPYC).", "Our DFT code, r²SCAN single point (15 atoms, 245 k-points): 9 s on 16 vCPUs (AMD EPYC).", "Our DFT code, r²SCAN single point with band energies, 2 runs (15 atoms, 4×4×4 k-mesh): 11 s (bands at 51 k-points) and 30 s (bands at 249 k-points) on 16 vCPUs (AMD EPYC).", "Our DFT code, r²SCAN single point with band energies, 2 runs (15 atoms, 4×4×4 k-mesh): 16 s (bands at 7 k-points) and 23 s (bands at 17 k-points) on 4 vCPUs (AMD EPYC).", "Our DFT code, HSE06 single point with band energies, 2 runs (15 atoms, 50 k-points): 2.0 min (bands at 1 k-point) and 4.1 min (bands at 3 k-points) on 16 vCPUs.", "Our DFT code, r²SCAN single point with band energies (15 atoms, 4×4×4 k-mesh, bands at 4 k-points): 20 s on 4 vCPUs (Intel Xeon).", "Our DFT code, r²SCAN DFPT permittivity and Born charges with their ground state (15 atoms, 25 k-points): 6.4 min on 16 vCPUs (Intel Xeon).", "Our DFT code, HSE06 DFPT permittivity and Born charges with their ground state (15 atoms, 25 k-points): 63 min on 32 vCPUs (Intel Xeon).", "Our DFT code, r²SCAN DFPT Γ-point phonons with their ground state (15 atoms, 25 k-points): 32 min on 16 vCPUs (Intel Xeon).", "pydefect, finite-size charge corrections, 12 runs: 2 to 4 s each on 4 vCPUs (AMD EPYC), summing to 35 s.", "Its runs, timed or not, include those on the perfect crystal, and any on an element, but not those behind its hull of competing phases."]}}